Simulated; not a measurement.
{"formula": "VP2O7", "space_group": "Fdd2", "property": "surface energy and band edges", "of": {"face": "(1 0 0)", "termination": "O, with P at 1.32 Å beneath it as cut"}, "method": {"name": "r²SCAN+U (U = 1 eV on V) on a slab, with HSE06 for the band edges that are marked so", "program": "dft", "known_error": "Magnets with a gap are untested, and on ten faces of other crystals ionisation energies were on average 0.8 eV too low in r²SCAN and 0.4 eV off in HSE06, and up to 1.7 and 1.1 too low. No slab in those tests had a U."}, "notes": ["The slab was started in the crystal's magnetic order, and no other was tried at the face.", "The band edges are the crystal's own, and leave out the face's states in the gap.", "The moments are sizes, for each element's outermost atoms, however deep those lie. Each is within a sphere whose radius is about 0.4 of its atom's shortest bond, so a change in that bond at the face changes the value by that alone.", "The cut isn't flat, but goes round some atoms.", "The cut breaks 6.0 V–O (1.99 Å) bonds per nm², for the two new faces together.", "In the slab's middle, the orbitals that have a U started from the crystal's own filling. Near its faces they went on from a thinner slab's, which had started from that too. The free atoms were slightly shaken. The outer ions' other fillings weren't searched, and one may lie lower.", "The slab is bare and stoichiometric. A learned potential (PET-OMat) chose its cut and starting positions, from which r²SCAN+U relaxed it, with its middle held. A reconstruction may have been missed.", "The remaining notes are on the crystal's structure and ground state.", "r²SCAN+U can choose the wrong magnetic order, or give one to a crystal that really has none.", "A U can give moments to a compound with one d electron that really has none, as it does the metal SrVO₃, and VO₂, whose ions really pair."], "caution": "Some of these results are doubtful; see the notes after them.", "values": {"surface_energy_J_per_m2": 0.79, "ionisation_energy_eV": 8.16, "electron_affinity_eV": 5.61, "ionisation_energy_hse06_eV": 9.27, "electron_affinity_hse06_eV": 5.02, "gap_at_face_eV": 1.98, "empty_surface_states_below_conduction_bottom_eV": 0.57, "tensile_surface_stress_averaged_over_directions_N_per_m": 0.7, "outer_atoms_move_out_from_slab_middle_A": {"O": 0.02}, "moment_within_spheres_of_topmost_atoms_μB": {"V": 0.72}, "their_moment_within_spheres_in_the_crystal_μB": {"V": 0.72}}, "structure": {"cell": {"a": 15.522, "b": 15.589, "c": 4.246}, "sites": [["V", "8a", 0, 0, 0], ["P", "16b", 0.0448, 0.2055, 0.2258], ["O", "8a", 0, 0, 0.6271], ["O", "16b", 0.029, 0.1222, 0.07], ["O", "16b", 0.0292, 0.2816, 0.9807], ["O", "16b", 0.1201, 0.4721, 0.6254]], "relaxed_in": "r²SCAN+U (U = 1 eV on V)", "starting_structure": "a calculated one from the Open Quantum Materials Database", "slab": {"atoms": 60, "thickness_A": 23.3, "surface_cell": {"a": 4.25, "b": 8.08, "gamma": 105.2}}}, "ground_state": {"method": "r²SCAN+U", "program": "dft", "energy_above_hull_meV_per_atom": 28, "magnetic_order": "antiferromagnetic"}, "notes_on_the_results": {"notes": ["In HSE06 the crystal and the slab may have their open shells in different states, so its band edges are less sure.", "The remaining notes are on the crystal's structure and ground state.", "The crystal lies 28 meV per atom above another structure of this formula, one from Alexandria in space group P-1."]}, "run_times": {"this_property": ["The learned potential PET-OMat, first guess at the structure, which DFT may not use (20 atoms): 12 s on 4 vCPUs (AMD EPYC).", "The learned potential PET-OMat, screening and relaxations of candidate slabs, 4 runs: from 1.9 min (at most 96 atoms, 1 face) to 18 min (at most 200 atoms, 5 faces) on 16 vCPUs (AMD EPYC), summing to 35 min.", "r²SCAN+U relaxation in a fixed cell, 10 runs (spin-polarised): from 27 s (20 atoms, 60 k-points, 6 steps) to 8.1 min (120 atoms, 9 k-points, cell with vacuum, 7 steps) on 16 vCPUs (AMD EPYC), summing to 24 min.", "r²SCAN+U single point, 16 runs (spin-polarised): from 13 s (20 atoms, 60 k-points) to 25 min (120 atoms, 35 k-points, cell with vacuum) on 16 vCPUs (AMD EPYC), summing to 51 min.", "r²SCAN+U single point with band energies, 3 runs (spin-polarised, cell with vacuum): from 2.1 min (60 atoms, 15 k-points, bands at 35 k-points) to 6.5 min (120 atoms, 12 k-points, bands at 17 k-points) on 16 vCPUs (AMD EPYC), summing to 11 min.", "r²SCAN+U single point with band energies (20 atoms, 24 k-points, bands at 1 k-point, spin-polarised): 20 s on 4 vCPUs (AMD EPYC).", "HSE06 single point with band energies (20 atoms, 24 k-points, bands at 1 k-point, spin-polarised): 56 s on 16 vCPUs (AMD EPYC).", "HSE06 single point, 2 runs (40 atoms, 6 k-points, spin-polarised, cell with vacuum): 12 to 15 min each on 16 vCPUs (AMD EPYC).", "HSE06 single point (80 atoms, 4 k-points, spin-polarised, cell with vacuum): 67 min on 32 vCPUs (AMD EPYC).", "Together these used 76 vCPU-hours.", "These runs were for 3 cuts of its faces together."]}}